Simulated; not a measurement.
{"formula": "CsTl2U3Se8", "space_group": "Cm", "property": "orbital make-up of the electronic states", "method": {"name": "r²SCAN+rVV10, with Löwdin's projections of the states", "program": "our DFT code", "known_error": "In our tests on 61 crystals, our DFT code and VASP agreed within 0.05 eV on a centre and 1 point on a share nine times in ten, but another choice of orbitals often changes a share by 10 to 60% of itself, and typically moves a centre by 0.1 eV, or by 0.3 for an early metal's d and 0.7 for a metal's p."}, "notes": ["Our DFT code projects the states on free atoms' orbitals, made orthogonal by Löwdin's method, and our own script averages over energy, so counts and shares are approximate.", "A shell's centre is the mean energy of the middle 80% of its filled states, over all its element's atoms, and its marks are the means around their 10% and 90% points. Its count includes its share of the bonds, so a formally empty shell has one too.", "Energies are from the Fermi level, and states are counted down to −12 eV, or −17 for Cs 5p, Tl 6s, Tl 6p, U 6d and Se 4p. A shell may have gaps between its marks, so its centre is a mean and needn't be a level. Weight in a distant band can pull a mark far out, and the centre too.", "In reality the 5f states of U are much changed by spin–orbit coupling and by correlation, which are left out, so their figures are only a rough guide.", "Densities of states are of both spins, and are converged to about 5%, except beside narrow peaks and in dips. Those at the Fermi level are averaged over about 0.1 eV, so beside a steep edge they take in its tail.", "The empty d shell of Cs isn't projected on, though those of Ca, Sr and Ba are. So the other atoms' figures take in part of that weight, and can read up to about a fifth higher than they would beside one of those three.", "The rest of the states lies in shells that aren't named, such as most elements' outer s, or in no orbital, as between the atoms. Most metals' empty p shells aren't projected on, so their neighbours' counts and shares take in part of that weight.", "The d shell of U is wide enough to take in part of the neighbours' states, so its weight in the filled states and at the Fermi level can be too high.", "These states are calculated without spin–orbit coupling, which would split Cs 5p, Se 4p and Tl 6p.", "The remaining notes are on the crystal's structure and ground state.", "A partly filled 5f shell has several states in r²SCAN, and a calculation can end in one that is up to 0.1 eV per atom above the lowest, with another gap and another ranking of the magnetic orders. An order of the 5f electrons can distort a crystal far more here than it really does: in our tests it strained a cubic one by 3.5%.", "The ground state's moments on uranium are the spins alone, without the orbital moments that spin–orbit coupling brings. The real moments on uranium, and their order, may be quite different, or they may vanish.", "r²SCAN puts the filled 5f levels of uranium too high and the empty ones too low, which can close a gap, and then makes its magnetic order unreliable.", "The ground state's two gaps alone don't show whether spin–orbit coupling has inverted the bands.", "r²SCAN+rVV10 can give a metal moments that are too large, or that the real one lacks, and can choose the wrong order."], "caution": "The crystal's structure or ground state is in some doubt; see the notes after the results.", "values": {"filled_shells": {"Cs 5p": {"electrons_per_atom": 6.0, "centre_eV": -8.55, "lower_mark_eV": -8.6, "upper_mark_eV": -8.5}, "Tl 6s": {"electrons_per_atom": 1.9, "centre_eV": -4.89, "lower_mark_eV": -6.0, "upper_mark_eV": -1.2}, "Tl 6p": {"electrons_per_atom": 1.0, "centre_eV": null, "lower_mark_eV": null, "upper_mark_eV": -1.2}, "U 6d": {"electrons_per_atom": 2.4, "centre_eV": null, "lower_mark_eV": null, "upper_mark_eV": -1.8}, "U 5f": {"electrons_per_atom": 2.8, "centre_eV": -0.95, "lower_mark_eV": -2.2, "upper_mark_eV": -0.2}, "Se 4p": {"electrons_per_atom": 4.4, "centre_eV": -2.33, "lower_mark_eV": -3.7, "upper_mark_eV": -1.2}}, "states_at_the_fermi_level_per_eV_per_atom": 0.11, "mean_states_per_eV_per_atom_in_ranges_from_the_fermi_level": {"−1.5 to 0 eV": 0.67, "−0.3 to 0 eV": 0.47, "0 to 0.3 eV": 0.14, "0 to 1.5 eV": 0.71}, "shares_at_the_fermi_level_percent": {"U 5f": 83, "Se 4p": 8, "U 6d": 6, "Tl 6p": 1, "the rest": 2}, "states_at_the_fermi_level_per_eV_per_atom_of_its_element": {"Tl 6s": 0.002, "Tl 6p": 0.005, "U 6d": 0.032, "U 5f": 0.42, "Se 4p": 0.015}}, "structure": {"cell": {"a": 14.324, "b": 8.443, "c": 10.647, "beta": 128.97}, "sites": [["Cs", "2a", 0, 0, 0], ["Tl", "2a", 0.2813, 0, 0.9485], ["Tl", "2a", 0.6077, 0, 0.1532], ["U", "2a", 0.274, 0, 0.5371], ["U", "4b", 0.0193, 0.2522, 0.5262], ["Se", "2a", 0.0117, 0, 0.6881], ["Se", "2a", 0.0195, 0, 0.3458], ["Se", "2a", 0.5256, 0, 0.7179], ["Se", "2a", 0.5274, 0, 0.3628], ["Se", "4b", 0.27, 0.23, 0.7198], ["Se", "4b", 0.2705, 0.2244, 0.3424]], "relaxed_in": "r²SCAN+rVV10", "starting_structure": "a calculated one from the Alexandria database"}, "ground_state": {"method": "r²SCAN+rVV10", "program": "our DFT code", "energy_above_hull_meV_per_atom": 76, "magnetic_order": "ferromagnetic", "kind_of_order_is_decided_in_this_method": false}, "notes_on_the_results": {"notes": ["Part of Tl 6p lies far down, among the s bands, which pull its lower mark down to −12.0 eV, and can pull its centre too, which comes out at −3.50 eV, so neither is given as a value.", "Part of U 6d lies far down, among the s bands, which pull its lower mark down to −12.6 eV, and can pull its centre too, which comes out at −4.12 eV, so neither is given as a value.", "Within 1.5 eV of the Fermi level the density of states, per eV and atom and averaged over about 0.1 eV, is highest (2.80) at the upper end of that range. Within 1.5 eV of the Fermi level it is lowest (0.093) at +0.05 eV.", "The remaining notes are on the crystal's structure and ground state.", "The crystal's relaxation began in space group R3m with 14 atoms in the primitive cell, and didn't keep that symmetry.", "The magnetic order is undecided, since an order that lay near or below parallel spins in rougher runs has no final run on this structure.", "The gap depends on the magnetic order: on the k-points of the final runs in r²SCAN+rVV10, an order with opposed spins at +18.0 meV per U has a gap of about 0.3 eV, where the given order has none.", "The ground state's bands, in r²SCAN+rVV10, touch or overlap only slightly, and that functional can close a real gap."]}, "run_times": {"this_property": ["Our DFT code, r²SCAN+rVV10 single point with density of states (28 atoms, 80 k-points, 336-point k-mesh for the density of states, spin-polarised): 59 min on 16 vCPUs (Intel Xeon)."]}}